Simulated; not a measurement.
{"formula": "NbSbTe4", "space_group": "Cmc2_1", "property": "Bader charges", "method": {"name": "r²SCAN+rVV10, with Bader's analysis of the density", "program": "our DFT code", "known_error": "In our tests on over 100 crystals, our DFT code's and VASP's mean charges of an element differed by 0.01 e in the median, and by about 0.3 e at most, in perchlorates, where our DFT code's match a calculation with all the electrons."}, "notes": ["Sites are numbered by element in the order of the structure's list, and are given only where an element's atoms differ by 0.05 e or more.", "A Bader charge is not an oxidation state: in a salt it's usually smaller, and in an alloy it also counts how the atoms share the space.", "Our own script averages the atoms' charges, and gives any maximum of the density on a bond between two like atoms of a non-metal or metalloid to those atoms.", "Electrons between the atoms, as in an electride, count as an atom's unless the density has a maximum there.", "The values leave out spin–orbit coupling."], "values": {"mean_charges_e": {"Nb": 1.28, "Sb": 0.32, "Te": -0.4}, "charges_of_unlike_sites_e": {"Te1": -0.24, "Te2": -0.49, "Te3": -0.46, "Te4": -0.42}, "mean_basin_volumes_Å3": {"Nb": 15.4, "Sb": 25.3, "Te": 34.8}}, "structure": {"cell": {"a": 3.85, "b": 16.193, "c": 11.547}, "sites": [["Nb", "4a", 0, 0.1414, 0], ["Sb", "4a", 0, 0.2785, 0.1783], ["Te", "4a", 0, 0.0981, 0.7514], ["Te", "4a", 0, 0.2349, 0.4218], ["Te", "4a", 0, 0.3795, 0.6818], ["Te", "4a", 0, 0.4857, 0.4493]], "relaxed_in": "r²SCAN+rVV10", "starting_structure": "a calculated one from the Alexandria database"}, "ground_state": {"method": "r²SCAN+rVV10", "program": "our DFT code", "energy_above_hull_meV_per_atom": 110, "magnetic_order": "none"}, "run_times": {"this_property": ["Our DFT code, r²SCAN+rVV10 single point with Bader charges (12 atoms, 270 k-points): 72 s on 16 vCPUs (Intel Xeon)."]}}